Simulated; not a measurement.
{"formula": "AuGaS2", "space_group": "R-3m", "property": "lattice thermal conductivity", "of": {"temperature_K": 300}, "method": {"name": "the phonons' Boltzmann equation with three-phonon, four-phonon and isotope scattering, and wave-like tunnelling between branches, on forces from r²SCAN", "program": "The DFT code, phono3py 4.13 and FourPhonon 1.3, with our own scripts for the force constants", "known_error": "In our test of r²SCAN near 300 K on 44 crystals that are bonded in three dimensions, it lay typically 13% above single crystals' measured values and 50% above polycrystals', and one in ten was off by a factor of 2."}, "notes": ["The crystal is taken as perfectly ordered, and any mixing of its elements on one kind of site, as in a solid solution, would usually lower the conductivity, and greatly if their masses differ widely.", "The conductivity is a mean over directions, for the perfect lattice as it is at 0 K, whether or not that survives to this temperature.", "The force constants were fitted to the forces in 108 randomly displaced supercells, with Born charges found by perturbation theory with r²SCAN.", "The strongest bonds set the cubic forces' share, which says little of a loosely held atom.", "The carriers' medians are weighted by the heat that each mode carries, and that of the free path needn't be the product of the other two. These medians follow whichever modes still carry the heat, so more scattering can raise them.", "The carriers' speed along a direction is only its part that way, and the figures that name no direction are of the mean.", "Branches are counted from the lowest at each wavevector.", "The phonons' mesh has 3,969 wavevectors, and a listed mode's share of the heat is that of all its equivalent wavevectors together. The modes nearest Γ also stand for the longer waves that the mesh misses, so their shares, and those of the lowest frequencies, depend on the mesh. The four-phonon rates are sampled at random, so the lifetime and share of a mode that is scattered mostly that way can be far off.", "Tunnelling between branches is in the conductivity, and is left out of the shares of the heat and of the medians.", "Wavevectors q are in the reciprocal axes of the conventional cell.", "The values leave out spin–orbit coupling."], "caution": "The crystal's structure or ground state is in some doubt; see the notes after the results.", "structure": {"cell": {"a": 3.605, "c": 21.499}, "sites": [["Au", "3a", 0, 0, 0], ["Ga", "3b", 0, 0, 0.5], ["S", "6c", 0, 0, 0.1065]], "relaxed_in": "r²SCAN", "starting_structure": "a calculated one from the Alexandria database"}, "values": {"conductivity_W_per_m_K": 7.5, "conductivity_by_axis_W_per_m_K": {"a": 5.4, "b": 5.4, "c": 12}, "isotopically_pure_conductivity_W_per_m_K": 7.6, "conductivity_in_100_nm_grains_W_per_m_K": 4.3, "conductivity_by_axis_within_one_100_nm_grain_W_per_m_K": {"a": 3.3, "b": 3.3, "c": 6.3}, "frequency_below_which_heat_is_carried_in_100_nm_grains_cm-1": {"50%": 70, "90%": 200}, "percent_of_heat_by_the_lowest_three_branches_in_100_nm_grains": 53, "lattice_thermal_diffusivity_mm2_per_s": 4.1, "isochoric_heat_capacity_MJ_per_m3_K": 1.86, "heat_carriers": {"median_free_path_nm": 63, "median_speed_km_per_s": 2.8, "median_lifetime_ps": 22, "percent_of_heat_capacity_that_carries_half_the_heat": 1.0}, "heat_carriers_along_the_best_direction": {"median_speed_km_per_s": 3.2, "median_lifetime_ps": 24, "percent_of_heat_capacity_that_carries_half_the_heat": 0.4}, "heat_carriers_along_the_worst_direction": {"median_speed_km_per_s": 1.8, "median_lifetime_ps": 15, "percent_of_heat_capacity_that_carries_half_the_heat": 0.68}, "frequency_below_which_heat_is_carried_cm-1": {"50%": 42, "90%": 134}, "percent_of_heat_by_frequency_cm-1": {"0 to 25": 18, "25 to 50": 39, "50 to 75": 15, "75 to 100": 12, "100 to 125": 5, "125 to 150": 3, "150 to 175": 1, "175 to 200": 2, "200 to 225": 1, "over 225": 4}, "percent_of_heat_by_branch": {"1": 13, "2": 20, "3": 35, "4": 10, "5": 13, "6": 3, "7 to 12": 5}, "modes_that_carry_the_most_heat": [{"branch": 3, "at": "q = (0, 1/21, 1/3)", "equivalent_wavevectors": 6, "frequency_cm-1": 36, "speed_km_per_s": 6.4, "lifetime_ps": 74, "percent_of_heat": 5.0}, {"branch": 3, "at": "q = (1/21, 0, 1/3)", "equivalent_wavevectors": 6, "frequency_cm-1": 37, "speed_km_per_s": 6.2, "lifetime_ps": 60, "percent_of_heat": 3.8}, {"branch": 3, "at": "q = (1/21, 1/21, 1/3)", "equivalent_wavevectors": 12, "frequency_cm-1": 40, "speed_km_per_s": 5.1, "lifetime_ps": 39, "percent_of_heat": 2.7}, {"branch": 3, "at": "q = (1/21, 0, 0)", "equivalent_wavevectors": 6, "frequency_cm-1": 19, "speed_km_per_s": 3.4, "lifetime_ps": 130, "percent_of_heat": 2.6}, {"branch": 3, "at": "q = (0, 0, 1/3)", "equivalent_wavevectors": 2, "frequency_cm-1": 35, "speed_km_per_s": 6.7, "lifetime_ps": 83, "percent_of_heat": 2.5}, {"branch": 2, "at": "q = (1/21, 0, 1/3)", "equivalent_wavevectors": 6, "frequency_cm-1": 20, "speed_km_per_s": 2.8, "lifetime_ps": 170, "percent_of_heat": 2.2}, {"branch": 1, "at": "q = (0, 1/21, 1/3)", "equivalent_wavevectors": 6, "frequency_cm-1": 15, "speed_km_per_s": 2.2, "lifetime_ps": 250, "percent_of_heat": 2.0}, {"branch": 2, "at": "q = (1/21, 0, 0)", "equivalent_wavevectors": 6, "frequency_cm-1": 11, "speed_km_per_s": 2.1, "lifetime_ps": 200, "percent_of_heat": 1.6}], "heat_capacity_weighted_anharmonic_linewidth_percent_of_frequency": 2.6, "cubic_forces_at_classical_thermal_displacements_percent_of_harmonic": 17, "four_phonon_percent_of_heat_carrying_phonons_scattering": 16, "tunnelling_percent_of_conductivity": 2}, "ground_state": {"method": "r²SCAN", "program": "dft", "energy_above_hull_meV_per_atom": 55, "magnetic_order": "none"}, "notes_on_the_results": {"notes": ["The conductivity would be 26% higher without four-phonon scattering, and 1% higher in the relaxation-time approximation.", "Our own correction for the longest sound waves, which phono3py's mesh samples poorly, gives 10% of the conductivity.", "The grains' walls are taken to scatter every phonon. The conductivity in grains includes 0.12 W/(m K) of tunnelling, which was calculated again with the walls' scattering added to the modes' widths. The values by axis within one grain include tunnelling.", "By the fitted force constants, the lowest optical mode at Γ is 69 cm⁻¹, moving the atoms mostly perpendicular to c, with 46% of its kinetic energy on Ga, 39% on Au and 15% on S; and the lowest mode of the waves that double the cell, at q = (0, 0, 3/2), is 23 cm⁻¹, moving the atoms mostly perpendicular to c, with 59% of its kinetic energy on Ga and 41% on S. Under 40 cm⁻¹ the fit can be off by tens of cm⁻¹, and can hide a weak instability. A mode can be low because its atoms are heavy, so these shares needn't show which atom is held most loosely.", "A separate calculation of its harmonic spectrum, by frozen waves, found no imaginary mode at its own wavevectors.", "The remaining notes are on the crystal's structure and ground state.", "Another structure of this formula, one built by analogy with a form of AgGaS₂, in space group Cc, lies 21 meV per atom below the crystal.", "At its size, the gap in r²SCAN is typically 20 to 40% too narrow, by our tests, and can be under half the real one."]}, "run_times": {"this_property": ["Drawing of randomly displaced supercells: 1 s on 4 vCPUs (AMD EPYC).", "r²SCAN single point, 106 runs: from 13 s (20 atoms, 12 k-points) to 62 s (32 atoms, 12 k-points) on 4 vCPUs (Intel Xeon), summing to 52 min.", "r²SCAN single point, 6 runs: from 13 s (28 atoms, 20 k-points) to 27 s (32 atoms, 24 k-points) on 16 vCPUs (Intel Xeon), summing to 1.7 min.", "r²SCAN DFPT permittivity and Born charges with their ground state (4 atoms, 242 k-points, further k-points of its own for the field's response): 22 s on 4 vCPUs (Intel Xeon).", "phono3py and FourPhonon, phonon Boltzmann transport with three-phonon scattering and randomly sampled four-phonon processes, after a fit of force constants to given forces (4 atoms, 3,969 three-phonon q-points): 5.5 min on 16 vCPUs (AMD EPYC).", "Together these used 5.4 vCPU-hours."]}}